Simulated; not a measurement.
{"formula": "ZrNiAl3", "space_group": "Pnma", "property": "electric field gradients and quadrupole couplings", "method": {"name": "r²SCAN", "program": "our DFT code", "known_error": "In our tests on 74 crystals, 83 quadrupole couplings of various elements lay typically 10% from the measured ones, and within 25% four times in five, though small ones can be far off."}, "notes": ["The gradients are for atoms at rest. Vzz is the tensor's principal value of largest size. A coupling is the size of eQVzz/h, for the isotope's tabulated quadrupole moment Q (Stone, IAEA, INDC(NDS)-0833, 2021). A site's number counts its element's sites in the structure's order.", "The gradient at Ni is less sure than the known error says. In our repeats of gradients over 0.3 × 10²¹ V/m² that passed our other checks, our DFT code's and VASP's sizes differed by over a quarter at 17 of 48 sites of Ni and 12 of 44 of Ir, against 4% of all others."], "caution": "Some of these results are doubtful; see the notes after them.", "values": {"sites": {"Zr": {"Vzz_1e21_V_per_m2": 3.86, "asymmetry": 0.29, "isotope": "91Zr", "quadrupole_coupling_size_MHz": 16.4, "highest_NQR_line_MHz": 4.86}, "Ni": {"Vzz_1e21_V_per_m2": 2.79, "asymmetry": 0.2, "isotope": "61Ni", "quadrupole_coupling_size_MHz": 10.9, "highest_NQR_line_MHz": 5.51}, "Al1": {"Vzz_1e21_V_per_m2": 1.85, "asymmetry": 0.5, "Vzz_axis": "at 47° to its shortest bond (to Ni)", "isotope": "27Al", "quadrupole_coupling_size_MHz": 6.57, "highest_NQR_line_MHz": 1.89}, "Al2": {"Vzz_1e21_V_per_m2": 2.88, "asymmetry": 0.11, "Vzz_axis": "at 88° to its shortest bond (to Ni)", "isotope": "27Al", "quadrupole_coupling_size_MHz": 10.2, "highest_NQR_line_MHz": 3.05}, "Al3": {"Vzz_1e21_V_per_m2": -3.33, "asymmetry": 0.48, "Vzz_axis": "towards a neighbouring Ni", "isotope": "27Al", "quadrupole_coupling_size_MHz": 11.8, "highest_NQR_line_MHz": 3.4}}}, "structure": {"cell": {"a": 7.91, "b": 3.93, "c": 10.195}, "sites": [["Zr", "4c", 0.1845, 0.25, 0.0122], ["Ni", "4c", 0.1018, 0.25, 0.3528], ["Al", "4c", 0.0586, 0.25, 0.5817], ["Al", "4c", 0.3586, 0.25, 0.7166], ["Al", "4c", 0.3859, 0.25, 0.2993]], "relaxed_in": "r²SCAN", "starting_structure": "a calculated one from the Alexandria database"}, "ground_state": {"method": "r²SCAN", "program": "our DFT code", "energy_above_hull_meV_per_atom": 44, "magnetic_order": "none"}, "notes_on_the_results": {"notes": ["By Löwdin's projections, Al1's p orbital along the axis of Vzz holds 0.72 electrons, and the two across it 0.83 each on average; Al2's p orbital along the axis of Vzz holds 0.69 electrons, and the two across it 0.84 each on average; Al3's p orbital along the axis of Vzz holds 0.86 electrons, and the two across it 0.73 each on average. These counts move charge from anions to cations, so they compare only between sites with like neighbours, and to about 0.03 electron. In our tests an imbalance of under 0.2 electron followed the gradient poorly.", "At Zr and Ni, a coarser mesh of k-points may change the gradient by up to a quarter, or by 0.04 × 10²¹ V/m² where it is small."]}, "run_times": {"this_property": ["Our DFT code, r²SCAN single point with electric field gradients, 2 runs (20 atoms): 12 s (280 k-points) and 20 s (576 k-points) on 16 vCPUs (AMD EPYC).", "Our DFT code, r²SCAN single point (20 atoms, 280 k-points): 17 s on 16 vCPUs (AMD EPYC).", "Together these used 13 vCPU-minutes."]}}